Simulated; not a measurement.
{"formula": "CaCu3Rh4O12", "space_group": "Im-3", "property": "optical response and colour of a metal", "method": {"name": "r²SCAN", "program": "dft", "known_error": "In our tests on 21 metals, its reflectance near 633 nm missed the measured one by 4 percentage points in the median, but by 19 to 28 in copper, TiN and AuAl₂, and in an earlier test by 38 in VN."}, "notes": ["The spectrum is that of independent particles, without local fields or spin–orbit coupling. The free electrons' damping isn't calculated, but taken as 0.1 eV. The transitions between bands are smeared by 0.1 eV, and their lifetimes, which would smooth peaks and dips, are left out.", "A reflectance is a flat surface's at normal incidence, and the colour is that of its mirror reflection in daylight. They and ε are means over polarisations. The film is free-standing and has that mean ε, and the sunlight is AM1.5G. The sphere is far smaller than the wavelength, and a value for a range is a mean over photon energy. The dip is the lowest clear local minimum from 390 to 750 nm, and its place is only rough.", "These are the figures of the magnetic order that is given, and can change much with that order. The plasma energy and colour can be far off if the moments are false.", "The lowest plasmon is taken as the first energy at which ε₁ rises through zero with an ε₂ under 2, or under 5 if that zero is sharp.", "The remaining notes are on the crystal's structure and ground state.", "The measured crystal that matches it was made under high pressure, and may be only metastable at normal pressure.", "r²SCAN binds monovalent Cu in oxides too weakly against divalent Cu and the metal, by about 0.1 eV for each Cu atom in our test against measurement. So it makes Cu₂O unstable against CuO and Cu, though the real one is stable.", "Without a U, r²SCAN can turn an insulating oxide or halide with moments into a metal.", "r²SCAN can give a metal moments that are too large, or that the real one lacks, and can choose the wrong order."], "caution": "The crystal's structure or ground state is in some doubt; see the notes after the results.", "values": {"unscreened_plasma_energy_of_free_electrons_eV": 1.25, "lowest_plasmon_eV": null, "interband_onset_eV": null, "reflectance_percent": {"450 nm": 29, "550 nm": 33, "633 nm": 34, "650 nm": 33}, "permittivity_at_633_nm": {"ε1": 8.0, "ε2": 8.4}, "dip_in_reflectance": {"wavelength_nm": 470, "reflectance_percent": 28}, "interband_ε2": {"0.5 eV": 26, "0.75 eV": 9.5, "1 eV": 5.8, "1.25 eV": 5.3, "1.5 eV": 7.8, "2 eV": 8.8, "3 eV": 9.2, "5 eV": 4.8}, "colour_CIELAB": {"L*": 64, "a*": 1, "b*": 4, "C*": 4}, "sunlight_absorbed_by_an_opaque_piece_percent": 66, "daylight_through_a_10_nm_film_percent": 45, "absorption_of_a_small_sphere_in_water_um2_per_um3": {"400 to 700 nm": 12, "700 to 1350 nm": 5.7}, "mean_interband_ε2_from_800_to_2500_nm": 9.1}, "structure": {"cell": {"a": 7.387}, "sites": [["Ca", "2a", 0, 0, 0], ["Cu", "6b", 0, 0.5, 0.5], ["Rh", "8c", 0.25, 0.25, 0.25], ["O", "24g", 0, 0.1672, 0.3108]], "relaxed_in": "r²SCAN", "starting_structure": "a measured one from the Crystallography Open Database"}, "ground_state": {"method": "r²SCAN", "program": "dft", "energy_above_hull_meV_per_atom": 9, "magnetic_order": "ferromagnetic"}, "notes_on_the_results": {"notes": ["The mean ε₁ first rises through zero at 0.22 eV, but with an ε₂ of 43 that is too damped to count as a plasmon. The mean ε has no plasmon up to 24 eV.", "Up to 8 eV, the mean ε₂ of the transitions between bands has local peaks of 9.1 at 2.1 eV, 10 at 3.2 eV and 5.7 at 6.6 eV. It is already over 1 at 0.3 eV, the lowest energy that is looked at, so no onset is given.", "Between 0.5 and 5 eV, a small sphere of it in water absorbs with its most prominent peak at 0.79 eV, where its cross-section for each volume is 7.9 μm² per μm³ and ε is 0.52 + 8.8i. By 5 eV that cross-section has risen further, to 62. The sphere's plasmon needs ε₁ near −3.5 and a small ε₂.", "The remaining notes are on the crystal's structure and ground state.", "The Rh ions lie on a symmetry axis and, by a rough count from the net moment, may have their d level partly filled. Uniform strains that split it led to no clearly lower state, but no run started from a Jahn–Teller distortion that alternates from ion to ion. So r²SCAN could have missed a gap that needs such a distortion, or an order of the orbitals or charges."]}, "run_times": {"this_property": ["r²SCAN single point with independent-particle optics (20 atoms, 8×8×8 k-mesh, 94 empty bands, spin-polarised): 16 min on 16 vCPUs (AMD EPYC)."]}}